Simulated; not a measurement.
{"formula": "Fe6Ge5", "space_group": "C2/m", "property": "surface energy and work function", "of": {"face": "(0 0 1)", "terminations": ["half a plane of Fe, with 2 Ge at 0.85 Å beneath it as cut", "half a plane of Fe, with 2 Ge at 0.45 Å beneath it as cut"]}, "method": {"name": "r²SCAN on a slab", "program": "dft", "known_error": "In our r²SCAN tests on four faces of Fe and Ni, work functions were 0.25 to 1.0 eV too low, and Fe's mean surface energy matched measurement; other magnets' are untested."}, "notes": ["The slab was started in the crystal's magnetic order, and no other was tried at the face.", "The surface stress is rough: in our test on one face of a metal, it went from 0.8 to 1.9 N/m with the mesh and the thickness.", "The moments are sizes, for each element's outermost atoms, however deep those lie. Each is within a sphere whose radius is about 0.4 of its atom's shortest bond, so a change in that bond at the face changes the value by that alone.", "The cut leaves half of one plane on each side, and a face that ends in a whole plane can have very different values.", "The cut breaks 32.0 Fe–Ge (2.43 to 2.98 Å) and 15.3 Fe–Fe (2.68 to 2.91 Å) bonds per nm², for the two new faces together.", "The slab's two sides differ, so its energy and stress are their means, and any pair of numbers is in the order of the terminations.", "The slab is bare and stoichiometric. A learned potential (PET-OMat) chose its cut and starting positions, from which r²SCAN relaxed it, with its middle held. A reconstruction may have been missed, and no other thickness was tried.", "The remaining notes are on the crystal's structure and ground state.", "r²SCAN puts the magnetic metals Cr, Fe and Co too low in energy beside many of their compounds, so one that has been made can seem unstable, most of all where that element is among its competing phases.", "r²SCAN can give a metal moments that are too large, or that the real one lacks, and can choose the wrong order."], "values": {"mean_surface_energy_J_per_m2": 1.32, "work_function_eV": [4.41, 4.46], "mean_tensile_surface_stress_averaged_over_directions_N_per_m": 0.9, "outer_atoms_move_out_from_slab_middle_A": [{"Fe": -0.37}, {"Fe": -0.05}], "moment_within_spheres_of_topmost_atoms_μB": [{"Fe": 3.04}, {"Fe": 2.7}], "their_moment_within_spheres_in_the_crystal_μB": [{"Fe": 1.87}, {"Fe": 1.87}]}, "structure": {"cell": {"a": 9.848, "b": 7.941, "c": 7.772, "beta": 107.58}, "sites": [["Fe", "4e", 0.25, 0.25, 0], ["Fe", "4g", 0, 0.2514, 0], ["Fe", "4i", 0.0634, 0, 0.7728], ["Fe", "4i", 0.387, 0, 0.52], ["Fe", "8j", 0.1988, 0.247, 0.3231], ["Ge", "4i", 0.1386, 0, 0.5018], ["Ge", "4i", 0.151, 0, 0.1108], ["Ge", "4i", 0.346, 0, 0.8849], ["Ge", "8j", 0.0603, 0.3024, 0.7123]], "relaxed_in": "r²SCAN", "starting_structure": "a calculated one from the Materials Project", "slab": {"atoms": 88, "thickness_A": 14.8, "surface_cell": {"a": 6.33, "b": 12.65, "gamma": 77.8}}}, "ground_state": {"method": "r²SCAN", "program": "dft", "energy_above_hull_meV_per_atom": 103, "magnetic_order": "ferromagnetic"}, "notes_on_the_results": {"notes": ["Another cut of this face gives 1.29 J/m², as the mean of its two sides."]}, "run_times": {"this_property": ["The learned potential PET-OMat, first guess at the structure, which DFT may not use (22 atoms): 7 s on 4 vCPUs (Intel Xeon).", "The learned potential PET-OMat, screening and relaxations of candidate slabs, 4 runs (at most 96 atoms): from 45 s (1 face) to 5.2 min (12 faces) on 16 vCPUs, summing to 10 min.", "r²SCAN relaxation in a fixed cell, 5 runs (spin-polarised, cell with vacuum): from 4.7 min (44 atoms, 36 k-points, 7 steps) to 35 min (88 atoms, 18 k-points, 16 steps) on 16 vCPUs (AMD EPYC), summing to 71 min.", "r²SCAN relaxation in a fixed cell (88 atoms, 20 k-points, spin-polarised, cell with vacuum, 8 steps): 12 min on 32 vCPUs (AMD EPYC).", "r²SCAN single point, 9 runs (spin-polarised): from 1.7 min (22 atoms, 9×9×9 k-mesh) to 9.3 min (44 atoms, 385 k-points) on 16 vCPUs, summing to 51 min.", "r²SCAN single point, 2 runs (88 atoms, spin-polarised, cell with vacuum): 9.1 min (45 k-points) and 9.5 min (35 k-points) on 32 vCPUs (AMD EPYC).", "Together these used 52 vCPU-hours.", "These runs were for 6 cuts of its faces together."]}}